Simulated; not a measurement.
{"formula": "La4BiTeSe2", "space_group": "P2/m", "property": "orbital make-up of the electronic states", "method": {"name": "r²SCAN+rVV10, with Löwdin's projections of the states", "program": "our DFT code", "known_error": "In our tests on 61 crystals, our DFT code and VASP agreed within 0.05 eV on a centre and 1 point on a share nine times in ten, but another choice of orbitals often changes a share by 10 to 60% of itself, and typically moves a centre by 0.1 eV, or by 0.3 for an early metal's d and 0.7 for a metal's p."}, "notes": ["Our DFT code projects the states on free atoms' orbitals, made orthogonal by Löwdin's method, and our own script averages over energy, so counts and shares are approximate.", "A shell's centre is the mean energy of the middle 80% of its filled states, over all its element's atoms, and its marks are the means around their 10% and 90% points. Its count includes its share of the bonds, so a formally empty shell has one too.", "Energies are from the Fermi level, and states are counted down to −12 eV, or −17 for La 5d, Bi 6s, Bi 6p, Te 5s, Te 5p and Se 4p. A shell may have gaps between its marks, so its centre is a mean and needn't be a level. Weight in a distant band can pull a mark far out, and the centre too.", "Densities of states are of both spins, and are converged to about 5%, except beside narrow peaks and in dips. Those at the Fermi level are averaged over about 0.1 eV, so beside a steep edge they take in its tail.", "The rest of the states lies in shells that aren't named, such as most elements' outer s, or in no orbital, as between the atoms. Most metals' empty p shells aren't projected on, so their neighbours' counts and shares take in part of that weight.", "The d shell of La is wide enough to take in part of the neighbours' states, so its weight in the filled states and at the Fermi level can be too high.", "The f shell of La is empty in the free atom, so its count is mixed in from other states, and its weight in the filled states and at the Fermi level depends much on the projection.", "These states are calculated without spin–orbit coupling, which would split Bi 6p, Se 4p and Te 5p."], "values": {"filled_shells": {"La 5d": {"electrons_per_atom": 2.1, "centre_eV": null, "lower_mark_eV": null, "upper_mark_eV": -0.3}, "La 4f": {"electrons_per_atom": 0.2, "centre_eV": -2.04, "lower_mark_eV": -4.6, "upper_mark_eV": -0.1}, "Bi 6s": {"electrons_per_atom": 1.5, "centre_eV": -10.83, "lower_mark_eV": -10.9, "upper_mark_eV": -10.7}, "Bi 6p": {"electrons_per_atom": 3.7, "centre_eV": -2.26, "lower_mark_eV": -3.3, "upper_mark_eV": -1.6}, "Te 5s": {"electrons_per_atom": 1.6, "centre_eV": -12.07, "lower_mark_eV": -12.1, "upper_mark_eV": -12.0}, "Te 5p": {"electrons_per_atom": 4.4, "centre_eV": -3.78, "lower_mark_eV": -4.8, "upper_mark_eV": -3.0}, "Se 4p": {"electrons_per_atom": 4.4, "centre_eV": -4.47, "lower_mark_eV": -5.0, "upper_mark_eV": -3.6}}, "states_at_the_fermi_level_per_eV_per_atom": 0.47, "mean_states_per_eV_per_atom_in_ranges_from_the_fermi_level": {"−1.5 to 0 eV": 0.26, "−0.3 to 0 eV": 0.42, "0 to 0.3 eV": 0.5, "0 to 1.5 eV": 1.46}, "shares_at_the_fermi_level_percent": {"La 5d": 71, "La 4f": 16, "Bi 6p": 3, "Se 4p": 2, "Te 5p": 2, "the rest": 6}, "states_at_the_fermi_level_per_eV_per_atom_of_its_element": {"La 5d": 0.67, "La 4f": 0.15, "Bi 6s": 0.002, "Bi 6p": 0.13, "Te 5s": 0.002, "Te 5p": 0.061, "Se 4p": 0.045}}, "structure": {"cell": {"a": 7.707, "b": 4.451, "c": 7.77, "beta": 109.27}, "sites": [["La", "2m", 0.2413, 0, 0.7264], ["La", "2n", 0.2572, 0.5, 0.2728], ["Bi", "1a", 0, 0, 0], ["Te", "1e", 0.5, 0.5, 0], ["Se", "1f", 0, 0.5, 0.5], ["Se", "1g", 0.5, 0, 0.5]], "relaxed_in": "r²SCAN+rVV10", "starting_structure": "a calculated one from the Alexandria database"}, "ground_state": {"method": "r²SCAN+rVV10", "program": "our DFT code", "energy_above_hull_meV_per_atom": 20, "magnetic_order": "none"}, "notes_on_the_results": {"notes": ["Part of La 5d lies far down, among the s bands, which pull its lower mark down to −8.4 eV, and can pull its centre too, which comes out at −2.95 eV, so neither is given as a value.", "Within 1.5 eV of the Fermi level the density of states, per eV and atom and averaged over about 0.1 eV, is highest (7.49) at the upper end of that range. Within 1.5 eV of the Fermi level it is lowest (0.060) at −1.30 eV."]}, "run_times": {"this_property": ["Our DFT code, r²SCAN+rVV10 single point with density of states (8 atoms, 200 k-points, 1,215-point k-mesh for the density of states): 47 s on 16 vCPUs (AMD EPYC)."]}}